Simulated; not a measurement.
{"formula": "Mn2PdCl8", "space_group": "C2/m", "property": "electric field gradients and quadrupole couplings", "method": {"name": "r²SCAN+U+rVV10 (U = 1.7 eV on Mn)", "program": "dft", "known_error": "In our tests on 74 crystals, none a known magnet or with a U, 83 quadrupole couplings lay typically 10% from the measured ones, but small ones can be far off, and in four salts with nearly degenerate d orbitals Fe's Mössbauer splittings were mostly 1.6 to 3 times too large."}, "notes": ["The gradients are for atoms at rest. Vzz is the tensor's principal value of largest size. A coupling is the size of eQVzz/h, for the isotope's tabulated quadrupole moment Q (Stone, IAEA, INDC(NDS)-0833, 2021). A site's number counts its element's sites in the structure's order.", "The gradients are those of the magnetic state, whose order, uneven filling of the orbitals or slight distortion can give a site a gradient or an asymmetry that the structure's symmetry forbids. Where it makes a site's atoms differ, the largest is given. An NQR line leaves out the hyperfine field of that order, which would split it.", "The remaining notes are on the crystal's structure and ground state.", "In our tests on five chlorides and bromides, the gap in r²SCAN with a U was up to 1.5 eV too narrow.", "r²SCAN+U+rVV10 can choose the wrong magnetic order, or give one to a crystal that really has none."], "caution": "The crystal's structure or ground state is in some doubt; see the notes after the results.", "structure": {"cell": {"a": 10.362, "b": 6.765, "c": 8.269, "beta": 99.12}, "sites": [["Mn", "4i", 0.1254, 0, 0.3794], ["Pd", "2a", 0, 0, 0], ["Cl", "4i", 0.1037, 0, 0.6575], ["Cl", "4i", 0.3394, 0, 0.449], ["Cl", "8j", 0.1166, 0.2381, 0.162]], "relaxed_in": "r²SCAN+U+rVV10 (U = 1.7 eV on Mn)", "starting_structure": "a calculated one from the Alexandria database"}, "values": {"sites": {"Mn": {"Vzz_1e21_V_per_m2": -1.31, "asymmetry": 0.42, "isotope": "55Mn", "quadrupole_coupling_size_MHz": 10.5, "highest_NQR_line_MHz": 3.04}, "Pd": {"Vzz_1e21_V_per_m2": null}, "Cl1": {"Vzz_1e21_V_per_m2": -14.2, "asymmetry": 0.42, "Vzz_axis": "along b", "isotope": "35Cl", "quadrupole_coupling_size_MHz": 28.1, "highest_NQR_line_MHz": 14.5}, "Cl2": {"Vzz_1e21_V_per_m2": 18.8, "asymmetry": 0.15, "Vzz_axis": "towards a neighbouring Mn", "isotope": "35Cl", "quadrupole_coupling_size_MHz": 37.1, "highest_NQR_line_MHz": 18.6}, "Cl3": {"Vzz_1e21_V_per_m2": -16.5, "asymmetry": 0.78, "Vzz_axis": "at 90° to its shortest bond (to Pd)", "isotope": "35Cl", "quadrupole_coupling_size_MHz": 32.6, "highest_NQR_line_MHz": 17.9}}}, "ground_state": {"method": "r²SCAN+U+rVV10", "program": "dft", "energy_above_hull_meV_per_atom": 135, "magnetic_order": "antiferromagnetic"}, "notes_on_the_results": {"notes": ["In 10²¹ V/m², Vzz comes out as −18.7 (asymmetry 0.09) at Pd. That isn't given as a value, since it's what is left of large parts that cancel, on which our codes have disagreed.", "By Löwdin's projections, Cl1's p orbital along the axis of Vzz holds 1.95 electrons, and the two across it 1.73 each on average; Cl2's p orbital along the axis of Vzz holds 1.60 electrons, and the two across it 1.93 each on average; Cl3's p orbital along the axis of Vzz holds 1.97 electrons, and the two across it 1.71 each on average. These counts move charge from anions to cations, so they compare only between sites with like neighbours, and to about 0.03 electron. In our tests such counts followed large changes of a gradient, but not always those of about 10%.", "The remaining notes are on the crystal's structure and ground state.", "The crystal's relaxation moved far from the starting structure.", "The electrons with a U may settle in several states, and this is the lowest that a search found in this cell."]}, "run_times": {"this_property": ["r²SCAN+U+rVV10 single point with electric field gradients (11 atoms, 144 k-points, spin-polarised): 19 s on 16 vCPUs (AMD EPYC).", "r²SCAN+U+rVV10 single point (11 atoms, 144 k-points, spin-polarised): 55 s on 16 vCPUs (Intel Xeon).", "Together these used 20 vCPU-minutes."]}}